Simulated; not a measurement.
{"material": "NbIr", "space_group": "P4/mmm (123)", "method": "Plane-wave PAW DFT in our DFT code, on a perfect, fully ordered crystal, which may really be disordered, or stable only at another pressure or temperature. The main method, r²SCAN, relaxed it at 0 K within its space group, and searched its primitive cell for a lower electronic or magnetic state. Its Fermi surface is in r²SCAN, PBEsol, LAK (the meta-GGA of Lebeda, Aschebrock and Kümmel), HSE06 and r²SCAN with spin–orbit coupling, all from that structure and any moments, with no further search. Spin–orbit coupling is left out unless it's named. The interpolated bands were cut into sheets at a row of energies, for a thermal mean at 295 K, and Chambers's formula was summed over the electrons' semiclassical orbits on them, without magnetic breakdown. Except in any section on phonons, the scattering isn't calculated. Every state is assumed to have either the same mean free path λ or the same relaxation time, whose size then cancels from the weak-field Hall coefficient.", "definitions": "The Hall tensor R is that of E = (R B) × J, and is negative for electrons. Its mean is a third of its trace. The Hall density is 1/|eR|, from that mean, and counts the carriers only for a single round pocket. ρλ is the resistivity times an equal path, and its mean is that of the mean conductivity. The Hall mobility is the size of the mean R over the mean resistivity, so in an anisotropic metal it mixes directions. It's left out where the anisotropy is extreme, or puts it above the mobility for every choice of axes. The ballistic conductance is per area of the named plane. x lies along a, y in the plane of a and b, and z at right angles to both.", "tests": "Our tests, as shares of a Hall tensor's largest component (or of 0.5e-10 m³/C, if that is more), for assumed scattering: in the main method, finer meshes and sheets moved about 4,000 metals' tensors at 0 K by a median 0.3%, about one in 100 by over 10%, and the worst by 56%. Our own sum over the triangles stands in for the orbits where the usual sheets failed, where ρλ differs over tenfold between directions, or where the tensors at 0 and 295 K lie very far apart. In PBEsol, VASP with BoltzTraP2 repeated 131 cells of up to 8 atoms within a median 2.5% for equal paths and 5% for equal times, though a tenth were over about 20% off, and the worst 73%. The finer settings moved the mean transverse magnetoresistance at 100 T nm by a median 0.3% of itself and up to 20%, where it's over 0.001%. HSE06's k-mesh is twice as coarse as the others', and neither it nor the phonons' meshes were tested.", "lab_check": "Our Hall coefficients missed their lab check, which was fixed beforehand for equal paths. In 15 nonmagnetic compounds at room temperature, two of them silicides and none an aluminide, the main method's differed from the measured ones by a median 59%, with one sign wrong, and 5 of 14 elements' signs were wrong too. For equal times the compounds' differed by 57%, with no sign wrong. With the phonons' own scattering they differed by 39%, with no sign wrong, in the 14 that gave a value. Most of the measurements are of films or were read off figures, and three doubtful ones were left out. Other studies of three of our worst misses, which we looked for only afterwards, differ from those used by up to tenfold and lie nearer to ours, so these figures may overstate our errors up to twofold.", "series": ["The Ir–Nb system: Hall coefficients", "Crystals in P4/mmm with 1 Nb and 1 X in the primitive cell: Hall coefficients"], "doubts": ["Some of these results are doubtful; see the notes after them."], "with_the_phonons'_scattering": {"method": "The linearised Boltzmann equation was solved at 295 K, at each functional's own 0 K lattice and without spin–orbit coupling, with harmonic phonons and their couplings from density-functional perturbation theory. It leaves out thermal expansion, anharmonicity, defects and all other scattering. The mean free path is ρλ over the resistivity, averaged over three axes.", "no_result": {"r²SCAN": "Its harmonic phonons have imaginary modes, of up to 9.5i meV, beside which the scattering has no converged value.", "PBEsol": "Its harmonic phonons have imaginary modes, of up to 4.2i meV, beside which the scattering has no converged value.", "RPBE": "Its harmonic phonons have imaginary modes, of up to 6.1i meV, beside which the scattering has no converged value."}}, "Hall_coefficient_at_295_K_for_assumed_scattering_1e-10_m3_C": {"r²SCAN": {"equal_mean_free_paths": {"field along a": 0.907, "field along c": 0.316, "mean": 0.71}, "equal_relaxation_times": {"field along a": 1.51, "field along c": 0.985, "mean": 1.34}}, "PBEsol": {"equal_mean_free_paths": {"field along a": 0.883, "field along c": 0.292, "mean": 0.686}, "equal_relaxation_times": {"field along a": 1.51, "field along c": 0.97, "mean": 1.33}}, "LAK": {"equal_mean_free_paths": {"field along a": 0.925, "field along c": 0.311, "mean": 0.721}, "equal_relaxation_times": {"field along a": 1.5, "field along c": 0.958, "mean": 1.32}}, "HSE06": {"equal_mean_free_paths": {"field along a": 0.929, "field along c": 0.309, "mean": 0.722}, "equal_relaxation_times": {"field along a": 1.44, "field along c": 0.937, "mean": 1.27}}, "r²SCAN with spin–orbit coupling": {"equal_mean_free_paths": {"field along a": 0.906, "field along c": 0.602, "mean": 0.805}, "equal_relaxation_times": {"field along a": 1.52, "field along c": 1.06, "mean": 1.37}}}, "its_mean_for_equal_paths": {"sign": "All 5 methods with a value have it positive, though they share that assumption.", "range_across_methods_1e-10_m3_C": 0.119, "as_percent_of_their_mean_size": 16.0}, "from_that_mean": {"r²SCAN": {"sign": "as of holes", "Hall_density_1e22_per_cm3": 8.79, "Hall_density_per_atom": 1.39, "Hall_mobility_for_each_nm_of_path_cm2_V_s": 1.21}, "PBEsol": {"sign": "as of holes", "Hall_density_1e22_per_cm3": 9.1, "Hall_density_per_atom": 1.44, "Hall_mobility_for_each_nm_of_path_cm2_V_s": 1.18}, "LAK": {"sign": "as of holes", "Hall_density_1e22_per_cm3": 8.66, "Hall_density_per_atom": 1.37, "Hall_mobility_for_each_nm_of_path_cm2_V_s": 1.21}, "HSE06": {"sign": "as of holes", "Hall_density_1e22_per_cm3": 8.64, "Hall_density_per_atom": 1.37, "Hall_mobility_for_each_nm_of_path_cm2_V_s": 1.2}, "r²SCAN with spin–orbit coupling": {"sign": "as of holes", "Hall_density_1e22_per_cm3": 7.76, "Hall_density_per_atom": 1.23, "Hall_mobility_for_each_nm_of_path_cm2_V_s": 1.33}}, "by_band_in_r²SCAN_for_equal_paths": {"about": "The bands near the Fermi level, upwards in energy, but for those with next to no part. Two that a screw axis sticks together on a face of the zone count as one.", "bands": [{"percent_of_the_conductivity": 4.7, "part_of_the_mean_Hall_coefficient_1e-10_m3_C": 0.137}, {"percent_of_the_conductivity": 9.9, "part_of_the_mean_Hall_coefficient_1e-10_m3_C": 0.234}, {"percent_of_the_conductivity": 35.9, "part_of_the_mean_Hall_coefficient_1e-10_m3_C": 0.57}, {"percent_of_the_conductivity": 49.6, "part_of_the_mean_Hall_coefficient_1e-10_m3_C": -0.231}]}, "magnetoresistance": {"about": "The rise of the resistivity in a field, in % and to no finer than 0.001, for equal paths. It depends only on the field times the path. A mean is over fields and currents along x, y and z. These values have no lab check.", "transverse_mean": {"r²SCAN": {"100 T nm": 0.41, "1000 T nm": 13.0}, "PBEsol": {"100 T nm": 0.42, "1000 T nm": 14.0}, "LAK": {"100 T nm": 0.41, "1000 T nm": 12.0}, "HSE06": {"100 T nm": 0.4, "1000 T nm": 12.0}, "r²SCAN with spin–orbit coupling": {"100 T nm": 0.42, "1000 T nm": 13.0}}, "longitudinal_mean": {"r²SCAN": {"100 T nm": 0.16, "1000 T nm": 6.0}, "PBEsol": {"100 T nm": 0.17, "1000 T nm": 6.2}, "LAK": {"100 T nm": 0.15, "1000 T nm": 5.7}, "HSE06": {"100 T nm": 0.14, "1000 T nm": 5.6}, "r²SCAN with spin–orbit coupling": {"100 T nm": 0.14, "1000 T nm": 5.6}}, "in_r²SCAN_at_100_T_nm": {"field along x": {"current along x": 0.17, "current along y": 0.45, "current along z": 0.22}, "field along y": {"current along x": 0.45, "current along y": 0.17, "current along z": 0.22}, "field along z": {"current along x": 0.58, "current along y": 0.58, "current along z": 0.15}}}, "Fermi_surface": {"r²SCAN": {"rho_lambda_1e-16_ohm_m2": {"along a": 5.72, "along c": 6.25, "mean": 5.89}, "mean_speed_1e5_m_s": 7.5, "ballistic_conductance_1e15_S_m2": {"(001)": 1.12, "(100)": 1.19, "(110)": 1.32, "(101)": 1.28, "(111)": 1.33}}, "PBEsol": {"rho_lambda_1e-16_ohm_m2": {"along a": 5.67, "along c": 6.18, "mean": 5.83}, "mean_speed_1e5_m_s": 7.2, "ballistic_conductance_1e15_S_m2": {"(001)": 1.13, "(100)": 1.21, "(110)": 1.34, "(101)": 1.29, "(111)": 1.34}}, "LAK": {"rho_lambda_1e-16_ohm_m2": {"along a": 5.79, "along c": 6.38, "mean": 5.98}, "mean_speed_1e5_m_s": 7.49, "ballistic_conductance_1e15_S_m2": {"(001)": 1.1, "(100)": 1.17, "(110)": 1.31, "(101)": 1.26, "(111)": 1.31}}, "HSE06": {"rho_lambda_1e-16_ohm_m2": {"along a": 5.86, "along c": 6.34, "mean": 6.01}, "mean_speed_1e5_m_s": 8.44, "ballistic_conductance_1e15_S_m2": {"(001)": 1.09, "(100)": 1.16, "(110)": 1.29, "(101)": 1.25, "(111)": 1.3}}, "r²SCAN with spin–orbit coupling": {"rho_lambda_1e-16_ohm_m2": {"along a": 5.83, "along c": 6.49, "mean": 6.04}, "mean_speed_1e5_m_s": 7.16, "ballistic_conductance_1e15_S_m2": {"(001)": 1.08, "(100)": 1.16, "(110)": 1.3, "(101)": 1.24, "(111)": 1.3}}}, "at_0_K": {"Hall_coefficient_1e-10_m3_C": {"r²SCAN": {"equal_mean_free_paths": {"field along a": 0.893, "field along c": 0.28, "mean": 0.689}, "equal_relaxation_times": {"field along a": 1.51, "field along c": 0.971, "mean": 1.33}}}, "largest_change_of_a_component_with_finer_meshes_and_sheets_in_r²SCAN": {"equal_mean_free_paths": {"1e-10_m3_C": 0.005, "percent_of_the_largest_component": 0.5}, "equal_relaxation_times": {"1e-10_m3_C": 0.001, "percent_of_the_largest_component": 0.1}}}, "copper_calculated_likewise": {"Hall_coefficient_at_295_K_1e-10_m3_C": {"with_the_phonons'_scattering": {"r²SCAN": -0.399, "PBEsol": -0.389, "RPBE": -0.477}, "equal_mean_free_paths": {"r²SCAN": -0.357, "PBEsol": -0.358, "LAK": -0.35, "HSE06": -0.375}, "equal_relaxation_times": {"r²SCAN": -0.452, "PBEsol": -0.453, "LAK": -0.444, "HSE06": -0.472}}, "transverse_magnetoresistance_at_100_T_nm_percent": {"r²SCAN": 0.027, "PBEsol": 0.027, "LAK": 0.027, "HSE06": 0.028}}, "structure_in_r²SCAN": {"conventional_cell": {"lengths_A": [2.8623, 2.8623, 3.868], "angles_deg": [90.0, 90.0, 90.0]}, "primitive_vectors_A": [[2.8623, 0.0, 0.0], [0.0, 2.8623, 0.0], [0.0, 0.0, 3.868]], "fractional_sites": [["Nb", 0.0, 0.0, 0.0], ["Ir", 0.5, 0.5, 0.5]]}, "notes_on_the_results": {"doubts": ["In HSE06 the program warned of a possible lower state, with a gap or unpaired spins, though true metals can get that warning too. None was searched for.", "Its lattice has imaginary harmonic phonons at 295 K in r²SCAN, PBEsol and RPBE, of up to 9.5i meV. Whether the real crystal keeps this structure wasn't calculated. In r²SCAN and RPBE the program warned that its phonons hadn't converged with their meshes."]}, "run_times": ["r²SCAN relaxation of the crystal, with a search for lower electronic states, in our DFT code (2 atoms): 58 s on 32 vCPUs (Intel Xeon).", "r²SCAN Fermi sheets at 295 K, with their orbits in a magnetic field, in our DFT code (2 atoms): 128 s on 16 vCPUs (AMD EPYC).", "r²SCAN Fermi sheets at 0 K, with their orbits in a magnetic field, in our DFT code, 2 runs (2 atoms): 48 to 51 s each on 16 vCPUs (Intel Xeon).", "PBEsol Fermi sheets at 295 K, with their orbits in a magnetic field, in our DFT code (2 atoms): 107 s on 16 vCPUs (Intel Xeon).", "LAK Fermi sheets at 295 K, with their orbits in a magnetic field, in our DFT code (2 atoms): 82 s on 16 vCPUs (Intel Xeon).", "HSE06 Fermi sheets at 295 K, with their orbits in a magnetic field, in our DFT code (2 atoms): 98 s on 16 vCPUs (Intel Xeon).", "r²SCAN with spin–orbit coupling Fermi sheets at 295 K, with their orbits in a magnetic field, in our DFT code (2 atoms): 80 s on 16 vCPUs (AMD EPYC).", "r²SCAN phonons and their Hall coefficient, in our DFT code (2 atoms): 1,243 s on 32 vCPUs (Intel Xeon).", "PBEsol relaxation of the crystal, with a search for lower electronic states, in our DFT code (2 atoms): 52 s on 32 vCPUs (Intel Xeon).", "PBEsol phonons and their Hall coefficient, in our DFT code (2 atoms): 285 s on 32 vCPUs (AMD EPYC 9755).", "RPBE relaxation of the crystal, with a search for lower electronic states, in our DFT code (2 atoms): 19 s on 32 vCPUs (AMD EPYC).", "RPBE phonons and their Hall coefficient, in our DFT code (2 atoms): 210 s on 32 vCPUs (AMD EPYC 9755)."]}